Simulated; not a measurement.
{"formula": "Y4PdAg2Ga", "space_group": "R-3m", "property": "surface energy and work function", "of": {"face": "(1 1 -2 0)", "termination": "Y4PdAg2Ga, with Y4PdAg2Ga at 2.53 Å beneath it as cut"}, "method": {"name": "r²SCAN on a slab", "program": "dft", "known_error": "In our r²SCAN tests, work functions were 0.2 eV too low on average and up to 0.7 (37 faces of 16 crystals), and five elements' mean surface energies within 21% of measurement; compounds' are untested."}, "notes": ["The surface stress is rough: in our test on one face of a metal, it went from 0.8 to 1.9 N/m with the mesh and the thickness.", "The cut breaks 11.0 Y–Ag (3.05 to 3.14 Å), 11.0 Y–Y (3.52 to 3.66 Å), 5.5 Ag–Ga (3.54 Å), 5.5 Pd–Ag (3.62 Å), 5.5 Y–Ga (3.12 Å) and 5.5 Y–Pd (3.08 Å) bonds per nm², for the two new faces together.", "The slab is bare and stoichiometric. A learned potential (PET-OMat) chose its cut and starting positions, from which r²SCAN relaxed it. A reconstruction may have been missed, and no other thickness was tried."], "structure": {"cell": {"a": 5.059, "c": 24.832}, "sites": [["Y", "6c", 0, 0, 0.1224], ["Y", "6c", 0, 0, 0.373], ["Pd", "3a", 0, 0, 0], ["Ag", "6c", 0, 0, 0.2469], ["Ga", "3b", 0, 0, 0.5]], "relaxed_in": "r²SCAN", "starting_structure": "a calculated one from the Alexandria database", "slab": {"atoms": 40, "thickness_A": 12.6, "surface_cell": {"a": 8.76, "b": 8.78, "gamma": 70.6}}}, "values": {"surface_energy_J_per_m2": 1.09, "work_function_eV": 3.4, "tensile_surface_stress_averaged_over_directions_N_per_m": 1.3, "outer_atoms_move_out_from_slab_middle_A": {"Y": 0.04, "Ag": -0.13, "Ga": 0.01, "Pd": -0.4}}, "ground_state": {"method": "r²SCAN", "program": "dft", "energy_above_hull_meV_per_atom": 23, "magnetic_order": "none"}, "run_times": {"this_property": ["The learned potential PET-OMat, first guess at the structure, which DFT may not use (8 atoms): 9 s on 4 vCPUs (AMD EPYC).", "The learned potential PET-OMat, screening and relaxations of candidate slabs, 3 runs (at most 112 atoms): from 33 s (1 face) to 3.9 min (15 faces) on 16 vCPUs, summing to 5.1 min.", "r²SCAN relaxation in a fixed cell, 6 runs (cell with vacuum): from 25 s (16 atoms, 64 k-points, 5 steps) to 2.5 min (32 atoms, 40 k-points, 5 steps) on 16 vCPUs, summing to 9.2 min.", "r²SCAN single point, 10 runs: from 9 s (16 atoms, 121 k-points, cell with vacuum) to 2.8 min (16 atoms, 704 k-points) on 16 vCPUs, summing to 17 min.", "r²SCAN single point (8 atoms, 968 k-points): 53 s on 4 vCPUs (AMD EPYC).", "Together these used 8.4 vCPU-hours.", "These runs were for 6 cuts of its faces together."]}}